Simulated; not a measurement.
{"formula": "La3BO3N2", "space_group": "Pnma", "property": "point defect", "of": {"defect": "C on N's site", "site": ["N", "4c", 0.2384, 0.25, 0.3002]}, "method": {"name": "HSE06 supercell at one k-point, with the atoms held where r²SCAN left them after a search in PBEsol, and corrected for its size", "program": "VASP 6.6.1, with our DFT code for the band gap and the permittivities, and pydefect 0.10.1 for the correction"}, "notes": ["VASP then ran HSE06 on six of the defect's structures and on the perfect cell, with the atoms held. Those are the states that were stable in r²SCAN or might become so, and the hybrid hasn't tested any other charge. The valence-band top is the perfect cell's highest level, moved by r²SCAN's step from its k-point to the true top, and the gap of 2.1 eV is HSE06's by our DFT code.", "Only the nearest neighbours are listed, so longer bonds may be left out.", "The remaining notes are on the crystal's structure and ground state.", "The gap in r²SCAN is typically 20 to 30% too narrow, by our tests."], "caution": "Some of these results are doubtful; see the notes after them.", "values": {"host_band_gap_eV": 2.15, "stable_charges": [3, 2, 1, 0, -1], "transition_levels": [{"charges": "+3/+2", "above_valence_band_eV": 0.0, "below_conduction_band_eV": 2.15}, {"charges": "+2/+1", "above_valence_band_eV": 0.76, "below_conduction_band_eV": 1.39}, {"charges": "+1/0", "above_valence_band_eV": 1.07, "below_conduction_band_eV": 1.08}, {"charges": "0/-1", "above_valence_band_eV": 1.51, "below_conduction_band_eV": 0.64}]}, "structure": {"cell": {"a": 12.721, "b": 3.706, "c": 11.029}, "sites": [["La", "4c", 0.1146, 0.25, 0.1101], ["La", "4c", 0.1275, 0.25, 0.7253], ["La", "4c", 0.3844, 0.25, 0.9172], ["B", "4c", 0.2902, 0.25, 0.4181], ["O", "4c", 0.4032, 0.25, 0.4211], ["O", "4c", 0.4464, 0.25, 0.7102], ["O", "4c", 0.4668, 0.25, 0.1102], ["N", "4c", 0.2329, 0.25, 0.5319], ["N", "4c", 0.2384, 0.25, 0.3002]], "relaxed_in": "r²SCAN", "starting_structure": "a calculated one from the Materials Project"}, "ground_state": {"method": "r²SCAN", "program": "our DFT code", "energy_above_hull_meV_per_atom": 7, "magnetic_order": "none"}, "notes_on_the_results": {"notes": ["Charges from +3 to −1 were calculated, in a supercell of 108 atoms whose images lie 11.0 Å apart. There, at one mean-value k-point, away from Γ, VASP relaxed 16 defect structures with PBEsol, and then, with r²SCAN, the best at each charge that the defect held. A relaxation stops, often at its first step in the second functional, once it is predicted to gain under 4 meV more in the first or 8 meV in the second, and that gain is counted. One that runs out of steps may have up to 50 meV left. The size correction (after Kumagai and Oba) uses a static permittivity of 23 to 28 by axis. Of two sites it is on the one that is lowest at a charge of −1, by 0.01 eV in PBEsol. Its other charges were started only there, and on another site its levels may differ.", "As the Fermi level rises through the gap, the defect's charge goes from +3 to +2, then +1, then 0, then −1. (+3/+2) lies 0.00 eV above the valence-band top and 2.15 eV below the conduction-band bottom. (+2/+1) lies 0.76 eV above the valence-band top and 1.39 eV below the conduction-band bottom. (+1/0) lies 1.07 eV above the valence-band top and 1.08 eV below the conduction-band bottom. (0/−1) lies 1.51 eV above the valence-band top and 0.64 eV below the conduction-band bottom.", "Counting from the valence-band top, the study from r²SCAN's energies, in the same gap, has (+2/+1) at 0.71 eV; (+1/0) at 0.94 eV; (0/−1) at 1.56 eV.", "At a charge of −1, it has 1 B at 1.53 Å, where N had 1 B at 1.46 Å. At a charge of 0, with one unpaired electron and 58% of the atoms' spin on one C, it has 1 B at 1.53 Å, where N had 1 B at 1.46 Å. At a charge of +1, it has 1 B at 1.48 Å, where N had 1 B at 1.46 Å, and lies 0.3 Å off the site. At a charge of +2, with one unpaired electron and 74% of the atoms' spin on one C and one N, it has 1 B at 1.49 Å and 1 N at 1.59 Å, where N had 1 B at 1.46 Å, and lies 0.4 Å off the site. At a charge of +3, it has 1 N at 1.40 Å and 1 B at 1.50 Å, where N had 1 B at 1.46 Å, and lies 0.5 Å off the site, and one N atom has moved 0.7 Å towards the defect's site.", "At a charge of +3, HSE06 leaves a force of 0.7 eV/Å, net of any in the perfect cell, on an atom, so that state might gain up to some tenths of an eV by relaxing.", "Much of the conduction-band bottom lies on La, whose 4f levels r²SCAN misplaces, so the defect's levels are less sure than usual. That near the valence-band top, and at so high a charge, (+3/+2) may not lie in the gap at all, given the error of the correction for the cell's size.", "In the study in r²SCAN, the last hole at a charge of +3 is bound hardly more deeply, if at all, than one that traps itself in the perfect crystal, which gains 0.38 eV with its self-interaction avoided. So it may belong or pass to the host, and that charge may not be stable."], "on_the_method": {"known_error": "Only two deep acceptors' levels were checked, which were 0.06 and 0.13 eV deeper than measured."}}, "run_times": {"this_property": ["Our DFT code, r²SCAN single point (36 atoms, 20 k-points): 28 s on 4 vCPUs (AMD EPYC).", "Our DFT code, HSE06 single point (36 atoms, 32 k-points): 4.6 min on 32 vCPUs (AMD EPYC).", "Our DFT code, r²SCAN single point with band energies (36 atoms, 48 k-points, bands at 4 k-points): 15 s on 16 vCPUs (AMD EPYC).", "Our DFT code, r²SCAN DFPT Γ-point phonons, permittivity and Born charges with their ground state (36 atoms, 60 k-points, further k-points of its own for the field's response): 5.7 min on 16 vCPUs (AMD EPYC).", "pydefect, finite-size charge corrections, 31 runs: 1 to 8 s each on 4 vCPUs, summing to 89 s.", "Its runs, timed or not, include those on the perfect crystal, and the semilocal search for the defect's structures."]}}